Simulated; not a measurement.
{"material": "Fm-3m LaMg₃(110) on P2₁/m TaS₃(10-1)", "family": "joints between two conductors", "design": {"substrate": "TaS3", "film": "LaMg3", "fit": 1}, "method": "One abrupt interface between two stoichiometric slabs in vacuum, at 0 K, with the film strained to the substrate. Indices are on the axes of each space group's standard setting. Each crystal was relaxed beforehand in r²SCAN+rVV10 in VASP. The learned potential PET-MAD ranked its faces and endings, and with D3 chose the arrangement, and but for magnetic metals and some other magnets set the film's thinning and inner displacements and each slab's far face, which DFT holds as they are. r²SCAN+rVV10 in our DFT code (PAW, 480 eV, dipole correction) relaxed up to 6 Å on each side of the interface, and the same atoms of each slab alone, for up to three pairs of endings. The values are those of the pair with the highest work of separation less the cost of its two cuts, which is the potential's less what the bare slabs gain in DFT.", "check_against_measurements": {"summary": "The works were compared with published values for 30 pairs. The 6 pairs of solid elements, whose values rest on estimated surface energies, were 0.27 J/m² off (root mean square), but the 24 of a metal on a carbide, nitride or boride, mostly measured as liquid drops and then raised by 28% (the median by which the solid metals' calculated surface energies exceed their liquids' measured surface tensions), were 1.3 J/m² too high on average, and their differences hardly beat predicting none (1.15 against 1.26 J/m²). The work functions of 41 faces, nearly all of elements, were 0.31 eV off, and 0.11 eV too low on average. Works between other compounds, and the distance, are unchecked. About a fifth of the library was added after this comparison: most of its magnets, ordered alloys and semimetals, every crystal of over 24 atoms, and those with Pr, Nd or a noble gas.", "properties": {"work of separation": {"bar": "missed, with an error in a change of 1.18 J/m², against a bar of 0.45 and 1.44 for predicting no change", "least_change_taken_as_resolved": "1.45 J/m²"}, "contact potential": {"bar": "missed, with an error in a change of 0.41 eV, against a bar of 0.30 and 0.82 for predicting no change", "least_change_taken_as_resolved": "0.45 eV"}}}, "warnings": ["Nothing tests how far the two crystals would react in time, or whether this interface could be grown. Other faces, endings or oxygen contents can give very different values."], "caution": "Some of these results are doubtful; see the notes after them.", "substrate": {"formula": "TaS3", "space_group": "P2_1/m", "lattice_lengths_A": [9.538, 3.348, 14.719], "face": "(10-1)", "cells_in_the_ending": 1, "outer_planes_before_relaxing": "S, S₃ at 0.7 Å, S at 1.0 Å, S at 1.4 Å", "on_the_relaxed_bare_face": "each element's outermost atom lies at a depth of 0.0 Å for S and 1.9 Å for Ta", "bare_work_function_eV": 4.91}, "film": {"formula": "LaMg3", "space_group": "Fm-3m", "lattice_lengths_A": [7.47, 7.47, 7.47], "face": "(110)", "cells_in_the_ending": 1, "outer_planes_before_relaxing": "LaMg₃, LaMg₃ at 2.6 Å", "on_the_relaxed_bare_face": "each element's outermost atom lies at a depth of 0.0 Å for Mg and 0.2 Å for La", "note": "The lattice lengths are the unstrained crystal's, and the bare levels the strained film's.", "bare_work_function_eV": 3.73}, "fit": "4 cells of LaMg₃(110) on 3 of TaS₃(10-1), with [1-10] along [010], in 150.1 Å² and 224 atoms; the film is strained by +0.1% and −4.9% in the plane and +1.1% along its normal", "values": {"work_of_separation_J_per_m2": 1.69, "shortest_distance_across_A": 2.43, "contact_potential_eV": -1.18}, "standard_errors": {}, "definitions": {"work_of_separation_J_per_m2": "The energy to part the interface into two relaxed slabs, with the film still strained.", "shortest_distance_across_A": "The shortest distance between an atom of the substrate and one of the film.", "contact_potential_eV": "The film's work function less the substrate's, on the bare faces that join."}, "search": ["the learned potential PET-MAD, with D3's dispersion, relaxed 32 placings, and has a work of separation of 1.70 J/m² for this one", "TaS₃ ends, before relaxing and in one cell of its face, in S, S₃ at 0.7 Å, S at 1.0 Å, S at 1.4 Å", "LaMg₃ ends, before relaxing and in one cell of its face, in LaMg₃, LaMg₃ at 2.6 Å"], "other_endings": [], "bonding": "shortest distance across 2.43 Å (Mg–S, the film's atom first); contacts within 1.17 times their covalent radii and 0.7 Å of both atoms' shortest: Mg–S 7.3 per nm² at 2.43–2.85 Å, La–S 12.0 per nm² at 2.70–3.26 Å, La–Ta 2.7 per nm² at 3.33–3.42 Å", "structure": {"cell_A": [[10.043, 0.0, 0.0], [0.0, 14.946, 0.0], [0.0, 0.0, 43.2]], "symbols": "S S S S S S Ta Ta Ta S S S S S S Ta Ta Ta S S S S S S S S S S S S Ta Ta Ta S S S S S S Ta Ta Ta S S S S S S S S S S S S Ta Ta Ta S S S S S S Ta Ta Ta S S S S S S S S S S S S Ta Ta Ta S S S S S S Ta Ta Ta S S S S S S S S S S S S Ta Ta Ta S S S S S S Ta Ta Ta S S S S S S S S S S S S Ta Ta Ta S S S S S S Ta Ta Ta S S S S S S La Mg Mg Mg La Mg Mg Mg La Mg Mg Mg La Mg Mg Mg La Mg Mg Mg La Mg Mg Mg La Mg Mg Mg La Mg Mg Mg La Mg Mg Mg La Mg Mg Mg La Mg Mg Mg La Mg Mg Mg La Mg Mg Mg La Mg Mg Mg La Mg Mg Mg La Mg Mg Mg La Mg Mg Mg La Mg Mg Mg La Mg Mg Mg La Mg Mg Mg", "substrate_atoms": 144, "positions_from_the_learned_potential_A": [[0.84, 9.72, 7.08], [2.51, 0.21, 7.8], [2.51, 3.02, 7.83], [2.51, 12.33, 7.91], [2.51, 5.11, 8.1], [0.84, 8.16, 8.44], [2.51, 9.97, 8.95], [0.84, 13.84, 9.03], [0.84, 3.89, 9.52], [0.84, 1.41, 10.21], [0.84, 11.24, 10.27], [0.84, 6.19, 10.64], [2.51, 13.89, 10.91], [2.51, 8.82, 11.27], [2.51, 3.73, 11.35], [2.51, 1.25, 12.04], [2.51, 6.22, 12.52], [0.84, 10.09, 12.59], [2.51, 11.91, 13.07], [0.84, 0.04, 13.46], [0.84, 7.74, 13.65], [0.84, 2.12, 13.72], [0.84, 4.91, 13.76], [2.51, 10.36, 14.44], [0.84, 12.99, 16.07], [2.51, 3.5, 16.74], [2.51, 6.28, 16.79], [2.51, 0.66, 16.86], [2.51, 8.37, 17.05], [0.84, 11.44, 17.44], [2.51, 13.26, 17.92], [0.84, 2.19, 17.99], [0.84, 7.15, 18.46], [0.85, 4.69, 19.14], [0.85, 14.47, 19.28], [0.85, 9.45, 19.63], [2.51, 2.27, 19.81], [2.51, 12.08, 20.37], [2.51, 6.97, 20.32], [2.51, 4.53, 20.97], [2.51, 9.37, 21.47], [0.87, 13.35, 21.76], [2.51, 0.33, 21.93], [0.85, 3.22, 22.31], [0.87, 10.87, 22.7], [0.81, 5.3, 22.78], [0.89, 7.97, 22.82], [2.51, 13.34, 23.9], [4.18, 9.72, 7.08], [5.86, 0.21, 7.8], [5.86, 3.02, 7.83], [5.86, 12.33, 7.91], [5.86, 5.11, 8.1], [4.18, 8.16, 8.44], [5.86, 9.97, 8.95], [4.18, 13.84, 9.03], [4.18, 3.89, 9.52], [4.19, 1.41, 10.21], [4.18, 11.24, 10.27], [4.18, 6.19, 10.64], [5.86, 13.89, 10.91], [5.86, 8.82, 11.27], [5.86, 3.73, 11.35], [5.86, 1.25, 12.04], [5.86, 6.22, 12.52], [4.18, 10.09, 12.59], [5.86, 11.91, 13.07], [4.18, 0.04, 13.46], [4.18, 7.74, 13.65], [4.18, 2.12, 13.72], [4.18, 4.91, 13.76], [5.86, 10.36, 14.44], [4.18, 12.99, 16.07], [5.86, 3.5, 16.74], [5.86, 6.28, 16.79], [5.86, 0.66, 16.86], [5.86, 8.37, 17.05], [4.18, 11.44, 17.44], [5.86, 13.26, 17.92], [4.18, 2.19, 17.99], [4.18, 7.15, 18.46], [4.18, 4.69, 19.14], [4.17, 14.48, 19.28], [4.18, 9.44, 19.63], [5.86, 2.28, 19.8], [5.86, 12.07, 20.39], [5.86, 6.98, 20.34], [5.85, 4.51, 20.95], [5.84, 9.36, 21.48], [4.15, 13.35, 21.76], [5.89, 0.22, 21.71], [4.18, 3.22, 22.31], [4.15, 10.87, 22.7], [4.22, 5.3, 22.78], [4.13, 7.97, 22.82], [5.83, 13.23, 23.76], [7.53, 9.72, 7.08], [9.2, 0.21, 7.8], [9.21, 3.02, 7.83], [9.2, 12.33, 7.91], [9.2, 5.11, 8.1], [7.53, 8.16, 8.44], [9.2, 9.97, 8.95], [7.53, 13.84, 9.03], [7.53, 3.89, 9.52], [7.53, 1.41, 10.21], [7.53, 11.24, 10.27], [7.53, 6.19, 10.64], [9.2, 13.89, 10.91], [9.21, 8.82, 11.27], [9.21, 3.73, 11.35], [9.21, 1.25, 12.04], [9.21, 6.22, 12.52], [7.53, 10.09, 12.59], [9.21, 11.91, 13.07], [7.53, 0.04, 13.46], [7.53, 7.74, 13.65], [7.53, 2.12, 13.72], [7.53, 4.91, 13.76], [9.21, 10.36, 14.44], [7.53, 12.99, 16.07], [9.21, 3.5, 16.74], [9.21, 6.28, 16.79], [9.21, 0.66, 16.86], [9.21, 8.37, 17.05], [7.53, 11.44, 17.44], [9.21, 13.26, 17.92], [7.53, 2.19, 17.99], [7.53, 7.15, 18.46], [7.53, 4.69, 19.14], [7.53, 14.46, 19.27], [7.53, 9.43, 19.65], [9.2, 2.29, 19.8], [9.2, 12.07, 20.39], [9.21, 6.98, 20.34], [9.22, 4.51, 20.95], [9.23, 9.36, 21.48], [7.53, 13.35, 21.78], [9.18, 0.22, 21.7], [7.54, 3.2, 22.47], [7.54, 10.83, 22.71], [7.53, 5.28, 22.65], [7.53, 8.04, 22.98], [9.23, 13.24, 23.76], [10.04, 8.9, 36.04], [0.0, 5.17, 35.77], [2.51, 6.88, 36.12], [2.51, 3.46, 36.11], [2.52, 5.17, 33.41], [2.51, 8.91, 33.41], [0.01, 3.21, 33.36], [0.01, 7.13, 33.36], [0.01, 8.91, 30.74], [0.01, 5.17, 30.74], [2.52, 6.98, 30.74], [2.52, 3.36, 30.74], [2.51, 5.22, 28.06], [2.52, 8.93, 28.13], [0.01, 2.97, 27.65], [0.01, 7.3, 27.76], [9.52, 9.28, 24.87], [0.24, 5.14, 25.52], [2.51, 7.48, 25.33], [2.51, 2.97, 25.78], [10.04, 1.43, 36.04], [0.0, 12.64, 35.77], [2.51, 14.36, 36.12], [2.51, 10.93, 36.11], [2.52, 12.65, 33.41], [2.51, 1.43, 33.41], [0.01, 10.68, 33.36], [0.01, 14.61, 33.36], [0.01, 1.44, 30.74], [0.01, 12.65, 30.74], [2.52, 14.45, 30.74], [2.52, 10.84, 30.74], [2.51, 12.52, 28.24], [2.52, 1.5, 28.46], [10.03, 10.55, 28.02], [0.01, 14.8, 27.92], [0.43, 0.86, 24.03], [0.11, 12.69, 26.0], [2.51, 14.72, 26.14], [2.51, 10.97, 24.92], [5.02, 8.9, 36.04], [5.02, 5.17, 35.77], [7.53, 6.88, 36.12], [7.53, 3.46, 36.11], [7.54, 5.17, 33.41], [7.54, 8.91, 33.41], [5.03, 3.21, 33.36], [5.03, 7.13, 33.36], [5.03, 8.91, 30.74], [5.03, 5.17, 30.74], [7.54, 6.98, 30.74], [7.54, 3.36, 30.74], [7.54, 5.19, 27.96], [7.54, 8.89, 28.13], [5.03, 2.97, 27.65], [5.02, 7.3, 27.76], [5.54, 9.29, 24.87], [4.8, 5.14, 25.52], [7.54, 6.39, 24.99], [7.54, 3.06, 25.42], [5.02, 1.43, 36.04], [5.02, 12.64, 35.77], [7.53, 14.36, 36.12], [7.53, 10.93, 36.11], [7.54, 12.65, 33.41], [7.54, 1.43, 33.41], [5.03, 10.68, 33.36], [5.03, 14.61, 33.36], [5.03, 1.44, 30.74], [5.03, 12.65, 30.74], [7.54, 14.45, 30.74], [7.54, 10.84, 30.74], [7.53, 12.61, 28.22], [7.54, 1.49, 28.37], [5.05, 10.56, 28.02], [5.02, 14.81, 27.91], [4.59, 0.85, 24.04], [4.91, 12.7, 26.0], [7.54, 14.87, 25.81], [7.53, 11.89, 25.04]], "relaxed_positions_A": [[0.84, 9.72, 7.08], [2.51, 0.21, 7.8], [2.51, 3.02, 7.83], [2.51, 12.33, 7.91], [2.51, 5.11, 8.1], [0.84, 8.16, 8.44], [2.51, 9.97, 8.95], [0.84, 13.84, 9.03], [0.84, 3.89, 9.52], [0.84, 1.41, 10.21], [0.84, 11.24, 10.27], [0.84, 6.19, 10.64], [2.51, 13.89, 10.91], [2.51, 8.82, 11.27], [2.51, 3.73, 11.35], [2.51, 1.25, 12.04], [2.51, 6.22, 12.52], [0.84, 10.09, 12.59], [2.51, 11.91, 13.07], [0.84, 0.04, 13.46], [0.84, 7.74, 13.65], [0.84, 2.12, 13.72], [0.84, 4.91, 13.76], [2.51, 10.36, 14.44], [0.84, 12.99, 16.07], [2.51, 3.5, 16.74], [2.51, 6.28, 16.79], [2.51, 0.66, 16.86], [2.51, 8.37, 17.05], [0.84, 11.44, 17.44], [2.51, 13.26, 17.92], [0.84, 2.19, 17.99], [0.84, 7.15, 18.46], [0.84, 4.69, 19.16], [0.84, 14.4, 19.33], [0.84, 9.44, 19.62], [2.51, 2.24, 19.81], [2.51, 12.0, 20.38], [2.51, 6.96, 20.31], [2.51, 4.49, 21.0], [2.51, 9.36, 21.41], [0.9, 13.26, 21.78], [2.51, 0.24, 22.01], [0.85, 3.21, 22.39], [0.9, 10.8, 22.73], [0.82, 5.41, 22.71], [0.89, 7.95, 22.8], [2.51, 13.24, 24.05], [4.18, 9.72, 7.08], [5.86, 0.21, 7.8], [5.86, 3.02, 7.83], [5.86, 12.33, 7.91], [5.86, 5.11, 8.1], [4.18, 8.16, 8.44], [5.86, 9.97, 8.95], [4.18, 13.84, 9.03], [4.18, 3.89, 9.52], [4.19, 1.41, 10.21], [4.18, 11.24, 10.27], [4.18, 6.19, 10.64], [5.86, 13.89, 10.91], [5.86, 8.82, 11.27], [5.86, 3.73, 11.35], [5.86, 1.25, 12.04], [5.86, 6.22, 12.52], [4.18, 10.09, 12.59], [5.86, 11.91, 13.07], [4.18, 0.04, 13.46], [4.18, 7.74, 13.65], [4.18, 2.12, 13.72], [4.18, 4.91, 13.76], [5.86, 10.36, 14.44], [4.18, 12.99, 16.07], [5.86, 3.5, 16.74], [5.86, 6.28, 16.79], [5.86, 0.66, 16.86], [5.86, 8.37, 17.05], [4.18, 11.44, 17.44], [5.86, 13.26, 17.92], [4.18, 2.19, 17.99], [4.18, 7.15, 18.46], [4.18, 4.69, 19.16], [4.18, 14.4, 19.33], [4.19, 9.44, 19.62], [5.85, 2.25, 19.8], [5.87, 11.97, 20.44], [5.87, 6.97, 20.33], [5.85, 4.48, 20.97], [5.86, 9.37, 21.46], [4.12, 13.26, 21.78], [5.92, 0.11, 21.72], [4.17, 3.21, 22.39], [4.12, 10.8, 22.73], [4.2, 5.41, 22.71], [4.13, 7.95, 22.8], [5.83, 13.13, 23.81], [7.53, 9.72, 7.08], [9.2, 0.21, 7.8], [9.21, 3.02, 7.83], [9.2, 12.33, 7.91], [9.2, 5.11, 8.1], [7.53, 8.16, 8.44], [9.2, 9.97, 8.95], [7.53, 13.84, 9.03], [7.53, 3.89, 9.52], [7.53, 1.41, 10.21], [7.53, 11.24, 10.27], [7.53, 6.19, 10.64], [9.2, 13.89, 10.91], [9.21, 8.82, 11.27], [9.21, 3.73, 11.35], [9.21, 1.25, 12.04], [9.21, 6.22, 12.52], [7.53, 10.09, 12.59], [9.21, 11.91, 13.07], [7.53, 0.04, 13.46], [7.53, 7.74, 13.65], [7.53, 2.12, 13.72], [7.53, 4.91, 13.76], [9.21, 10.36, 14.44], [7.53, 12.99, 16.07], [9.21, 3.5, 16.74], [9.21, 6.28, 16.79], [9.21, 0.66, 16.86], [9.21, 8.37, 17.05], [7.53, 11.44, 17.44], [9.21, 13.26, 17.92], [7.53, 2.19, 17.99], [7.53, 7.15, 18.46], [7.53, 4.68, 19.15], [7.53, 14.39, 19.28], [7.53, 9.43, 19.65], [9.21, 2.25, 19.8], [9.19, 11.97, 20.44], [9.2, 6.97, 20.33], [9.21, 4.48, 20.97], [9.21, 9.37, 21.46], [7.53, 13.24, 21.85], [9.15, 0.11, 21.72], [7.53, 3.16, 22.43], [7.53, 10.77, 22.79], [7.53, 5.25, 22.68], [7.53, 7.99, 23.03], [9.23, 13.13, 23.81], [10.04, 9.0, 36.11], [-0.0, 5.26, 35.84], [2.5, 6.97, 36.19], [2.5, 3.55, 36.18], [2.51, 5.27, 33.48], [2.51, 9.0, 33.49], [0.0, 3.3, 33.43], [0.0, 7.22, 33.43], [0.0, 9.0, 30.81], [0.0, 5.26, 30.81], [2.51, 7.07, 30.81], [2.51, 3.46, 30.81], [2.51, 5.29, 28.11], [2.51, 9.02, 28.16], [-0.0, 3.04, 27.61], [0.0, 7.34, 27.83], [9.53, 9.24, 24.86], [0.26, 5.21, 25.5], [2.51, 7.47, 25.4], [2.51, 3.01, 25.7], [10.04, 1.52, 36.11], [-0.0, 12.73, 35.84], [2.5, 14.45, 36.19], [2.5, 11.02, 36.18], [2.51, 12.74, 33.48], [2.51, 1.52, 33.49], [0.0, 10.78, 33.43], [0.0, 14.7, 33.43], [0.0, 1.53, 30.81], [0.0, 12.74, 30.81], [2.51, 14.55, 30.81], [2.51, 10.93, 30.81], [2.51, 12.61, 28.31], [2.51, 1.61, 28.5], [10.01, 10.64, 28.04], [-0.0, 14.86, 27.97], [0.42, 0.77, 23.99], [0.16, 12.76, 26.01], [2.51, 14.84, 26.16], [2.51, 10.91, 25.21], [5.01, 9.0, 36.11], [5.02, 5.26, 35.84], [7.53, 6.97, 36.19], [7.53, 3.55, 36.18], [7.53, 5.27, 33.48], [7.53, 9.0, 33.49], [5.02, 3.3, 33.43], [5.02, 7.22, 33.43], [5.02, 9.0, 30.81], [5.02, 5.26, 30.81], [7.53, 7.07, 30.81], [7.53, 3.46, 30.81], [7.53, 5.27, 28.05], [7.53, 8.97, 28.15], [5.03, 3.04, 27.61], [5.02, 7.34, 27.83], [5.54, 9.24, 24.86], [4.76, 5.21, 25.5], [7.53, 6.36, 25.04], [7.53, 3.05, 25.47], [5.01, 1.52, 36.11], [5.02, 12.73, 35.84], [7.53, 14.45, 36.19], [7.53, 11.02, 36.18], [7.53, 12.74, 33.48], [7.53, 1.52, 33.49], [5.02, 10.78, 33.43], [5.02, 14.7, 33.43], [5.02, 1.53, 30.81], [5.02, 12.74, 30.81], [7.53, 14.55, 30.81], [7.53, 10.93, 30.81], [7.53, 12.68, 28.31], [7.53, 1.58, 28.42], [5.06, 10.64, 28.04], [5.03, 14.86, 27.97], [4.61, 0.77, 23.99], [4.87, 12.76, 26.01], [7.53, 14.9, 25.85], [7.53, 11.88, 25.22]], "largest_force_eV_per_A": 0.084}, "notes_on_the_results": {"warnings": ["The joined cell has rearranged, moving an atom of La in LaMg₃ by 1.7 Å, and another search could end elsewhere.", "The crystals have begun to react or mix, and the values include that. These atoms have lost at least half of their shortest bonds to their own crystal, and are bonded to the other: 3 S of TaS₃ (from S to La) and 3 S of TaS₃ (from S to Mg)."]}, "run_times": ["structure search with the learned potential PET-MAD and D3 (224 atoms): 426 s on 16 vCPUs (AMD EPYC).", "r²SCAN+rVV10 relaxation of a slab in our DFT code, 3 runs (80 to 224 atoms): 112 to 1,111 s each on 16 vCPUs (AMD EPYC).", "r²SCAN+rVV10 single point of a slab in our DFT code, 3 runs (80 to 224 atoms): 97 to 438 s each on 16 vCPUs (AMD EPYC)."]}